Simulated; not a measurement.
{"formula": "Y2MnCrO6", "space_group": "P2_1/c", "property": "relaxed structure and formation energy", "method": {"name": "r²SCAN+U (U = 1.7 eV on Mn and 1 eV on Cr)", "program": "dft", "known_error": "On oxides and halides with a U in our tests, it missed measured formation enthalpies by 0.03 eV per atom and volumes by 1% on average. Its competing phases and elements may have used one too. Put on one zero, their energies agreed within 0.13 meV per atom in nine of ten, but about one magnetic run in fifty ended in another state."}, "notes": ["A learned potential took the relaxation's first steps, and DFT finished it. No distortion of lower symmetry was looked for, except any that an order of spins or orbitals brings, so the crystal may be unstable against one.", "The hull is built from a list of measured and predicted phases of these elements, in the same method. Most of those were relaxed by a learned potential and then loosely by DFT, which in a few left the potential's cell as it was.", "The energies of the metals with a U, and of O₂, F₂ and Cl₂, each have a shift that is fitted to measured formation enthalpies.", "A label such as O1 counts that element's sites, in the structure's order.", "The relaxed crystal is itself among the listed phases, one from the Materials Project.", "Its gap is called direct or indirect in the zone of the magnetic cell, which is twice as large as the crystal's primitive cell and folds its bands.", "In our tests on oxides, the gap in r²SCAN with a U missed measured ones by 0.5 eV on average, and was about as often too wide as too narrow.", "r²SCAN+U can choose the wrong magnetic order, or give one to a crystal that really has none."], "caution": "Some of these results are doubtful; see the notes after them.", "structure": {"cell": {"a": 5.291, "b": 5.679, "c": 9.047, "beta": 125.21}, "sites": [["Y", "4e", 0.2696, 0.0741, 0.7506], ["Mn", "2a", 0, 0, 0], ["Cr", "2d", 0.5, 0, 0.5], ["O", "4e", 0.1359, 0.0373, 0.2445], ["O", "4e", 0.2534, 0.6838, 0.0568], ["O", "4e", 0.3649, 0.1953, 0.0524]], "relaxed_in": "r²SCAN+U (U = 1.7 eV on Mn and 1 eV on Cr)", "before_relaxation": {"source": "a calculated one from the Materials Project", "space_group": "P2_1/c", "cell": {"a": 5.369, "b": 5.741, "c": 9.185, "beta": 125.4}, "sites": [["Y", "4e", 0.2699, 0.0743, 0.7508], ["Mn", "2a", 0, 0, 0], ["Cr", "2d", 0.5, 0, 0.5], ["O", "4e", 0.1308, 0.0407, 0.2453], ["O", "4e", 0.2571, 0.6841, 0.0596], ["O", "4e", 0.364, 0.1937, 0.0539]]}}, "values": {"formation_energy_eV_per_atom": -3.111, "energy_above_hull_meV_per_atom": 26, "band_gap_eV": 1.12, "gap_is_direct": false, "least_direct_gap_eV": 1.3, "density_g_per_cm3": 5.69, "volume_Å3_per_atom": 11.1, "magnetic_order": "antiferromagnetic", "kind_of_order_is_decided_in_this_method": true, "net_moment_μB_per_formula_unit": 0.0, "dimensions_of_bonding": 3, "is_polar": false, "nearest_neighbours_Å": {"Mn–O": 1.9, "Cr–O": 1.96, "Y–O": 2.25}, "neighbours": {"Y": "8 O at 2.25 to 2.63 Å [1 more O at 3.18 Å]", "Mn": "6 O (2 at 1.90, 2 at 2.03 and 2 at 2.12 Å) [MnO₆ octahedron, uneven bonds]", "Cr": "6 O (2 at 1.96, 2 at 1.99 and 2 at 2.03 Å) [CrO₆ octahedron, angles 87 to 93°]", "O1": "1 Mn at 1.90 Å, 1 Cr at 1.99 Å (Mn–O–Cr 143°) and 2 Y at 2.26 and 2.31 Å", "O2": "1 Cr at 1.96 Å, 1 Mn at 2.12 Å and 3 Y (1 at 2.25, 1 at 2.49 and 1 at 2.63 Å)", "O3": "1 Cr at 2.03 Å, 1 Mn at 2.03 Å (Cr–O–Mn 146°) and 3 Y (1 at 2.30, 1 at 2.50 and 1 at 2.57 Å)"}, "shortest_distances_of_other_pairs_Å": {"Y–Cr": 3.04, "Y–Mn": 3.05, "Mn–Cr": 3.7, "Y–Y": 3.75}, "lowest_mixture_of_other_formulas": [{"formula": "YCrO3", "space_group": "Pnma", "share_of_atoms": 0.5, "formation_energy_eV_per_atom": -3.226, "structure_is_from": "the Materials Project"}, {"formula": "YMnO3", "space_group": "P6_3cm", "share_of_atoms": 0.5, "formation_energy_eV_per_atom": -3.046, "structure_is_from": "the Materials Project"}], "energy_above_that_mixture_meV_per_atom": 26}, "notes_on_the_results": {"notes": ["In a separate calculation of its elastic constants at 0 K, a strain lowered the structure's energy, so it came out mechanically unstable. These values are for it undistorted.", "The formation energy is relative to hcp Y (ferromagnetic in r²SCAN+U, unlike the real metal; the moments lower it by about 40 meV per atom), Mn's fitted energy, Cr's fitted energy and O₂'s fitted energy.", "Another structure of this formula, one from the Materials Project in space group P2_1/c too but with its atoms arranged differently, lies 17 meV per atom below the crystal. That structure has a formation energy of −3.127 eV per atom and 11.2 Å³ per atom, and is listed with 20 atoms in its primitive cell. On its own mesh of k-points, that structure's gap is 1.3 eV in r²SCAN+U (a full calculation may find another magnetic order, and a gap that differs by about 1 eV).", "Occupations of the d shells' natural orbitals, out of 1 for each spin, with U = 1 eV on Cr and 1.7 eV on Mn: Mn, majority 1.00, 0.99 × 2, 0.98, 0.45 and minority 0.24, 0.17, 0.09, 0.08, 0.06; Cr, majority 0.98 × 2, 0.97, 0.31, 0.30 and minority 0.26, 0.22, 0.11 × 2, 0.09.", "The electrons with a U may settle in several states, and this is the lowest that a search found in this cell."]}, "run_times": {"relaxation_and_ground_state": ["The learned potential PET-OMat, first guess at the structure, which DFT may not use (20 atoms): 9 s on 4 vCPUs (AMD EPYC).", "r²SCAN+U single point, 2 runs (20 atoms, 48 k-points, spin-polarised): 53 to 62 s each on 4 vCPUs (Intel Xeon).", "r²SCAN+U single point, 31 runs (spin-polarised): from 11 s (20 atoms, 96 k-points, light settings) to 87 s (40 atoms, 96 k-points) on 16 vCPUs, summing to 16 min.", "r²SCAN+U search for the lowest filling of the orbitals, 2 runs (spin-polarised, light settings): 74 s (40 atoms, 9 k-points) and 79 s (20 atoms, 12 k-points) on 4 vCPUs (Intel Xeon).", "r²SCAN+U relaxation, 4 runs (spin-polarised): from 24 s (20 atoms, 96 k-points, 8 steps) to 63 s (40 atoms, 3×3×3 k-mesh, 8 steps) on 16 vCPUs (AMD EPYC), summing to 3.0 min.", "r²SCAN+U single point with band energies, 3 runs (40 atoms, 96 k-points, spin-polarised): from 70 s (bands at 17 k-points) to 2.1 min (bands at 68 k-points) on 16 vCPUs (AMD EPYC), summing to 5.1 min.", "Together these used 6.9 vCPU-hours."]}}